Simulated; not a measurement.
{"formula": "RaCr(PO4)2", "space_group": "C2/m", "property": "effective masses", "method": {"name": "r²SCAN+U without spin–orbit coupling or phonons, as the bare bands' conductivity masses, averaged over each edge's carriers at 300 K", "program": "The DFT code and BoltzTraP2 26.3.1"}, "notes": ["A carrier's mass is the harmonic mean over directions.", "The distance to the next band is the least at one k-point, among the states within 0.1 eV of the edge.", "A density-of-states mass is that of one band with both spins which would hold as many carriers.", "The moments are held in their order, which a real crystal may have lost at 300 K. Another order, even of nearly the same energy, can halve or double a heavy mass.", "Values are capped at 50 mₑ. A heavier mass is only rough, and the interpolation's noise can make it far too light.", "These masses can depend strongly on the U, and with the same U two codes differed by a quarter in one of our tests. Real carriers in such a crystal may hop as small polarons, which are left out.", "Coordinates of k are in the reciprocal axes of the conventional cell.", "The remaining notes are on the crystal's structure and ground state.", "Nearly all the compounds of Ra from which the hull is built are copies of like elements' compounds, so a missing competing phase is likelier than usual.", "r²SCAN+U can choose the wrong magnetic order, or give one to a crystal that really has none."], "caution": "Some of these results are doubtful; see the notes after them.", "structure": {"cell": {"a": 8.027, "b": 5.182, "c": 7.932, "beta": 95.85}, "sites": [["Ra", "2a", 0, 0, 0], ["Cr", "2c", 0, 0, 0.5], ["P", "4i", 0.3731, 0, 0.6959], ["O", "4i", 0.2289, 0, 0.5507], ["O", "4i", 0.3192, 0, 0.8736], ["O", "8j", 0.0203, 0.2562, 0.3253]], "relaxed_in": "r²SCAN+U (U = 1 eV on Cr)", "starting_structure": "a guess, made by putting other elements into another crystal's structure, with its cell estimated from like compounds, by learned potentials and a fit to DFT's volumes"}, "values": {"electron_mass_mₑ": 1.3, "electron_masses_by_direction_mₑ": {"along a": 0.5, "along b": 4.5, "normal to the ab plane": "over 50"}, "electron_density_of_states_mass_mₑ": 2.0, "effective_density_of_conduction_states_at_300_K_per_cm3": 7.3e+19, "conduction_bottom_at": "Γ", "distance_to_the_next_conduction_band_of_its_spin_eV": 3.04, "distance_to_the_conduction_bottom_of_the_other_spin_eV": 2.33, "hole_mass_mₑ": 3.4, "hole_masses_by_direction_mₑ": {"along b": 2.1, "along c": 2.6, "normal to the bc plane": 29}, "hole_density_of_states_mass_mₑ": 4.3, "effective_density_of_valence_states_at_300_K_per_cm3": 2.2e+20, "valence_top_at": "near k = (0.04, 0.47, −0.5)", "distance_to_the_next_valence_band_of_its_spin_eV": 0.28, "distance_to_the_valence_top_of_the_other_spin_eV": 0.45}, "ground_state": {"method": "r²SCAN+U", "program": "dft", "energy_above_hull_meV_per_atom": 5, "magnetic_order": "ferromagnetic", "kind_of_order_is_decided_in_this_method": false}, "notes_on_the_results": {"notes": ["Electrons, whose edge lies at Γ: 0.50 mₑ along a, 4.55 along b and 55 normal to the ab plane, with a harmonic mean of 1.33. Their density-of-states mass, that of one band with both spins which would hold as many carriers as all their valleys do, is 2.03 mₑ. At the edge's own wavevector, the next band of its spin lies 3.15 eV higher. Among the states within 0.1 eV of the edge, that vertical distance falls to about 3.04 eV. The other spin's edge lies about 2.33 eV higher.", "The gap of these bands, 0.15 eV, is well under HSE06's, 1.80, but HSE06 can overstate the gaps of such compounds, so either may be the nearer.", "The real crystal may be a metal, without these band edges.", "The remaining notes are on the crystal's structure and ground state.", "The magnetic order is undecided, since the lowest states are too close to rank with confidence.", "The gap depends on the order: in r²SCAN+U and on the same k-points, another state, with opposed spins and no net moment, has a gap that is 0.08 eV wider.", "In our tests on oxides of tetravalent or pentavalent Cr, so narrow a gap in r²SCAN with a U was typically a quarter of HSE06's. So it may be several times too narrow, though the only one that we could set against measurement was too wide."], "on_the_method": {"known_error": "We have no test on magnets or on bands as narrow as its holes', whose masses depend strongly on the functional and the U, and whose real carriers often hop as small polarons."}}, "run_times": {"this_property": ["r²SCAN+U single point with band energies, 6 runs (12 atoms, 256 k-points, spin-polarised): from 13 s (bands at 1 k-point) to 61 s (bands at 264 k-points) on 16 vCPUs, summing to 3.1 min.", "BoltzTraP2, band interpolation and Boltzmann transport (12 atoms, 4 bands, 628 irreducible k-points): 7 s on 4 vCPUs (AMD EPYC).", "Together these used 50 vCPU-minutes."]}}